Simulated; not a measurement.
{"formula": "Mg2NiRh", "space_group": "P4/mmm", "property": "relaxed structure and formation energy", "method": {"name": "r²SCAN", "program": "dft", "known_error": "On alloys and other crystals with few anions or none in our tests, it missed measured formation enthalpies by 0.05 eV per atom and volumes by 1.5% on average. Its competing phases and elements may have used any of our builds. Put on one zero, their energies agreed within 0.13 meV per atom in nine of ten, but about one magnetic run in fifty ended in another state."}, "notes": ["A learned potential took the relaxation's first steps, and DFT finished it. No distortion of lower symmetry was looked for, except any that an order of spins or orbitals brings, so the crystal may be unstable against one.", "The hull is built from a list of measured and predicted phases of these elements, in the same method. Most of those were relaxed by a learned potential and then loosely by DFT, which in a few left the potential's cell as it was.", "In our tests the cohesive energies of 22 transition metals missed by 0.4 eV per atom on average, and a compound carries its elements' errors in proportion.", "The states at the Fermi level are averaged over about 0.1 eV.", "The formation energy is relative to hcp Mg, ferromagnetic fcc Ni and fcc Rh."], "caution": "Some of these results are doubtful; see the notes after them.", "structure": {"cell": {"a": 4.274, "c": 3.112}, "sites": [["Mg", "2e", 0, 0.5, 0.5], ["Ni", "1a", 0, 0, 0], ["Rh", "1c", 0.5, 0.5, 0]], "relaxed_in": "r²SCAN", "before_relaxation": {"source": "a calculated one from the Alexandria database", "space_group": "P4/mmm", "cell": {"a": 4.321, "c": 3.145}, "sites": [["Mg", "2e", 0, 0.5, 0.5], ["Ni", "1a", 0, 0, 0], ["Rh", "1c", 0.5, 0.5, 0]]}}, "values": {"formation_energy_eV_per_atom": -0.317, "energy_above_hull_meV_per_atom": 25, "cohesive_energy_eV_per_atom": 3.7, "band_gap_eV": 0.0, "states_at_fermi_level_per_eV_per_atom": 0.39, "unenhanced_sommerfeld_coefficient_mJ_per_K2_per_mol_of_atoms": 0.91, "density_g_per_cm3": 6.14, "volume_Å3_per_atom": 14.21, "magnetic_order": "none", "dimensions_of_bonding": 3, "is_polar": false, "nearest_neighbours_Å": {"Mg–Ni": 2.64, "Mg–Rh": 2.64}, "neighbours": {"Mg": "4 Ni at 2.64 Å, 4 Rh at 2.64 Å and 6 Mg (4 at 3.02 and 2 at 3.11 Å)", "Ni": "8 Mg at 2.64 Å, 4 Rh at 3.02 Å and 2 Ni at 3.11 Å", "Rh": "8 Mg at 2.64 Å, 4 Ni at 3.02 Å and 2 Rh at 3.11 Å"}, "lowest_mixture_of_other_formulas": [{"formula": "Mg3Rh2", "space_group": "I4/mmm", "share_of_atoms": 0.625, "formation_energy_eV_per_atom": -0.446, "structure_is_by_analogy": true}, {"formula": "MgNi2", "space_group": "P6_3/mmc", "share_of_atoms": 0.375, "formation_energy_eV_per_atom": -0.167, "structure_is_from": "the Materials Project"}], "energy_above_that_mixture_meV_per_atom": 25}, "notes_on_the_results": {"notes": ["Another structure of this formula, one from the Materials Project in space group Fm-3m, lies 4 meV per atom below the crystal, which counts as a tie, and has nearly the same volume.", "No lower state came from starting with parallel or opposed spins."]}, "run_times": {"relaxation_and_ground_state": ["The learned potential PET-OMat, first guess at the structure, which DFT may not use (4 atoms): 6 s on 4 vCPUs (AMD EPYC).", "r²SCAN single point, 9 runs: from 3 s (4 atoms, 512 k-points, light settings) to 17 s (8 atoms, 256 k-points, spin-polarised, light settings) on 4 vCPUs (AMD EPYC), summing to 90 s.", "r²SCAN relaxation (4 atoms, 648 k-points, 6 steps): 7 s on 4 vCPUs (AMD EPYC).", "r²SCAN relaxation (4 atoms, 3,630 k-points, 4 steps): 13 s on 16 vCPUs (AMD EPYC).", "r²SCAN single point with band energies (4 atoms, 784 k-points, bands at 333 k-points): 6 s on 4 vCPUs (AMD EPYC).", "Together these used 11 vCPU-minutes."]}}